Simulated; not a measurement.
{"material": "amorphous Hf₆₉Si₃₁ oxide", "nominal_atomic_percent": {"Hf": 23.0, "O": 66.67, "Si": 10.33}, "how_its_cells_were_made": "The learned potential PET-MAD-S 1.6 cooled 6 melts of about 100 atoms (starting temperature 4000 to 4400 K) at 88 to 98 K/ps, with its pressure corrected to DFT's, to 45% of their starting temperature, and then to 300 K in a few ps. VASP, in r²SCAN+rVV10 without spin, then relaxed each glass's atoms and volume at 0 K. Springs kept the hot anions from pairing. So fast a quench leaves more disorder than a real glass has, and the composition may really crystallise or unmix.", "cell": "Number 4 of 6. One cell's values scatter about the glass's.", "atoms_in_the_cell": {"Hf": 23, "O": 66, "Si": 10}, "structure": {"method": "A learned potential's quench, last relaxed in r²SCAN+rVV10 by our DFT code.", "cubic_cell_side_angstrom": 10.695, "positions_angstrom": {"Hf": [[0.68, 5.66, 9.11], [5.95, 8.87, 4.35], [6.81, 7.03, 2.22], [3.4, 6.64, 4.14], [9.6, 3.47, 6.23], [0.49, 0.68, 5.43], [9.65, 9.66, 8.41], [1.57, 1.7, 8.43], [1.82, 0.36, 2.5], [4.13, 6.25, 10.21], [4.71, 6.82, 7.18], [3.48, 10.04, 5.69], [6.49, 1.17, 5.72], [1.47, 6.87, 1.86], [2.15, 3.36, 4.09], [2.16, 3.56, 0.54], [6.11, 4.8, 4.81], [8.34, 6.25, 6.99], [5.9, 4.1, 1.41], [4.63, 1.94, 9.84], [9.35, 4.71, 1.63], [4.75, 1.58, 2.91], [9.02, 8.84, 5.22]], "O": [[3.88, 8.5, 0.34], [8.86, 8.41, 9.76], [7.88, 2.14, 6.86], [4.84, 5.46, 8.61], [8.45, 8.22, 7.1], [7.75, 8.05, 3.79], [2.68, 8.25, 6.54], [0.25, 4.5, 4.86], [5.02, 3.8, 3.2], [10.15, 9.96, 3.85], [2.18, 5.71, 0.21], [7.68, 4.03, 0.34], [5.58, 8.69, 2.23], [0.21, 7.25, 0.29], [0.92, 1.85, 3.79], [4.79, 10.68, 9.69], [0.22, 2.17, 6.9], [6.45, 6.32, 6.34], [4.72, 0.84, 6.58], [6.84, 2.11, 3.93], [5.56, 2.09, 1.11], [9.23, 8.95, 1.6], [2.58, 3.4, 6.06], [3.52, 7.07, 2.13], [10.34, 6.12, 2.81], [8.19, 0.31, 8.68], [9.29, 1.84, 4.82], [4.2, 4.04, 0.14], [0.49, 3.94, 1.47], [2.55, 1.76, 10.32], [2.11, 0.49, 6.76], [7.43, 10.11, 5.37], [5.26, 0.08, 4.24], [0.12, 0.35, 1.51], [5.54, 6.64, 3.88], [3.64, 2.39, 8.06], [1.34, 3.78, 9.26], [2.51, 6.67, 8.54], [1.97, 10.35, 4.39], [8.9, 3.1, 2.58], [0.4, 7.95, 8.2], [10.14, 5.12, 7.5], [7.69, 5.4, 8.66], [5.41, 3.19, 5.99], [0.33, 0.27, 8.98], [8.92, 2.97, 8.94], [4.1, 5.59, 5.65], [3.81, 8.69, 3.92], [6.4, 2.3, 9.03], [1.98, 8.9, 2.01], [3.79, 10.58, 2.05], [8.34, 0.54, 2.57], [8.05, 4.6, 5.58], [5.09, 8.69, 6.14], [1.38, 7.06, 4.25], [7.24, 5.1, 2.82], [9.7, 6.84, 5.32], [4.88, 8.0, 8.91], [2.65, 9.35, 8.88], [2.43, 5.11, 3.09], [3.64, 1.92, 4.63], [10.15, 10.01, 6.44], [9.78, 5.03, 10.23], [5.68, 6.08, 0.8], [8.44, 6.66, 1.04], [2.83, 2.31, 2.23]], "Si": [[7.82, 1.84, 8.47], [4.11, 9.25, 9.62], [3.93, 2.47, 6.36], [1.98, 8.15, 8.0], [0.09, 6.07, 4.4], [9.38, 7.84, 0.43], [8.41, 1.9, 3.45], [9.64, 10.31, 2.32], [8.41, 4.37, 9.62], [3.8, 8.81, 2.06]]}}, "density": {"method": "The volume that VASP's r²SCAN+rVV10 gave after the learned potential's quench.", "known_error": "It was 4% from the measured density (root mean square) in 45 oxide glasses and dense films.", "g_per_cm3": 7.39}, "thermal_conductivity": {"method": "Calculated by the harmonic theory of Allen and Feldman, in r²SCAN+rVV10 without spin, by our plane-wave PAW DFT code. That relaxed the cell's atoms again at its volume, to 0.003 eV/Å, and found its force constants by perturbation theory, at 500 eV and Γ. They were interpolated to 4×4×4 wavevectors, with the long-ranged forces of the Born charges. A mode's diffusivity sums its couplings to the others by the heat flux, and we gave that sum's delta function a Gaussian's standard deviation of 1.3 meV, which is four spacings of the lower half of the modes. The modes have Bose–Einstein statistics, and the structure is frozen at every temperature. Anharmonicity, the long free paths of sound waves, any electrons' heat and a film's interfaces are left out.", "known_error": "It usually reads low, and it failed its check on films. For about 55 bulk oxide glasses at room temperature, it gave a median 0.8 of the measured value, and 0.65 to 1.1 for eight in ten. About a quarter of those were measured as diffusivities, which we multiplied by our own heat capacities. For 19 oxide and nitride films the median was 0.8 too, but that range was 0.5 to 1.6, and it predicted the changes between one laboratory's films no better than assuming none. In–Zn and In–Ga–Zn oxides read 0.45 to 0.75, and no oxide of Hf or Zr could be checked. Other temperatures are nearly unchecked, and the cold values can be much lower still, as Si₃N₄'s was at 100 K.", "at_300_k_w_per_m_k": 0.72, "along_x_y_and_z_at_300_k_w_per_m_k": [0.706, 0.733, 0.721], "by_temperature_w_per_m_k": {"100 K": 0.352, "150 K": 0.486, "200 K": 0.589, "250 K": 0.665, "300 K": 0.72, "400 K": 0.791, "500 K": 0.831, "600 K": 0.856}}, "dielectric_response": {"method": "Perturbation theory in r²SCAN+rVV10 by our DFT code, on a shifted 2×2×2 mesh, with the ions' part from the harmonic modes at Γ. One soft mode can dominate that part in a cell.", "known_error": "These weren't themselves checked against measurements. In 356 oxide cells both constants were a median 2% above those of a method in VASP, whose static constant erred by about 25% against measured oxides. That one was 1.6 to 1.8 times too high for five of nine films with much La or Zr, and only 0.4 to 0.6 of the four highest measured constants, those of Nb₂O₅, SrTa₂O₆, LaLuO₃ and a bismuth borate.", "electronic_dielectric_constant": 3.73, "static_dielectric_constant": 15.4, "mean_born_charges_e": {"Hf": 4.86, "O": -2.23, "Si": 3.55}}, "run_times": ["r²SCAN+rVV10 relaxation, perturbation theory with a field and Allen–Feldman sums in our DFT code (99 atoms): 707 s on 16 vCPUs (AMD EPYC)."]}